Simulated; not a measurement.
{"formula": "CaMgPd4Sn2", "space_group": "R-3m", "property": "optical response and colour of a metal", "method": {"name": "r²SCAN", "program": "dft", "known_error": "In our tests on 21 metals, its reflectance near 633 nm missed the measured one by 4 percentage points in the median, but by 19 to 28 in copper, TiN and AuAl₂, and in an earlier test by 38 in VN."}, "notes": ["The spectrum is that of independent particles, without local fields or spin–orbit coupling. The free electrons' damping isn't calculated, but taken as 0.1 eV. The transitions between bands are smeared by 0.1 eV, and their lifetimes, which would smooth peaks and dips, are left out.", "A reflectance is a flat surface's at normal incidence, and the colour is that of its mirror reflection in daylight. They and ε are means over polarisations. The film is free-standing and has that mean ε, and the sunlight is AM1.5G. The sphere is far smaller than the wavelength, and a value for a range is a mean over photon energy. The dip is the lowest clear local minimum from 390 to 750 nm, and its place is only rough.", "The lowest plasmon is taken as the first energy at which ε₁ rises through zero with an ε₂ under 2, or under 5 if that zero is sharp. The strongest peak of energy loss can lie far higher. Over 8 eV ε₁ often grazes zero, so the plasmon can be many eV wide, and another zero could have counted. Its energy hasn't been tested against measurement."], "structure": {"cell": {"a": 4.584, "c": 24.187}, "sites": [["Ca", "3a", 0, 0, 0], ["Mg", "3b", 0, 0, 0.5], ["Pd", "6c", 0, 0, 0.1296], ["Pd", "6c", 0, 0, 0.393], ["Sn", "6c", 0, 0, 0.2459]], "relaxed_in": "r²SCAN", "starting_structure": "a calculated one from the Alexandria database"}, "values": {"unscreened_plasma_energy_of_free_electrons_eV": 6.27, "least_unscreened_plasma_energy_over_polarisations_eV": 5.45, "polarisation_of_plasmon_and_onset": "across c", "lowest_plasmon_eV": 12.26, "interband_onset_eV": null, "reflectance_percent": {"450 nm": 39, "550 nm": 47, "633 nm": 58, "650 nm": 59}, "permittivity_at_633_nm": {"ε1": -5.9, "ε2": 9.1}, "dip_in_reflectance": {"wavelength_nm": 400, "reflectance_percent": 36}, "interband_ε2": {"0.5 eV": 26, "0.75 eV": 12, "1 eV": 9.5, "1.25 eV": 7.1, "1.5 eV": 8.5, "2 eV": 8.2, "3 eV": 7.1, "5 eV": 5.9}, "plasmonic_quality_−ε1/ε2_at_633_nm": 0.65, "colour_CIELAB": {"L*": 75, "a*": 4, "b*": 11, "C*": 12}, "sunlight_absorbed_by_an_opaque_piece_percent": 35, "daylight_through_a_10_nm_film_percent": 46, "width_of_hyperbolic_range_eV": 0.0, "absorption_of_a_small_sphere_in_water_um2_per_um3": {"400 to 700 nm": 30, "700 to 1350 nm": 6.9}, "mean_interband_ε2_from_800_to_2500_nm": 11}, "ground_state": {"method": "r²SCAN", "program": "dft", "energy_above_hull_meV_per_atom": 28, "magnetic_order": "none"}, "notes_on_the_results": {"notes": ["The free electrons' plasma energy is 6.27 eV (6.6 across c and 5.5 along c). The plasmon is given for light polarised across c, where the crystal conducts best. That polarisation's ε₁ first rises through zero at 2.77 eV, but with an ε₂ of 6.0 that is too damped to count as a plasmon. The lowest zero that is sharp, or has little loss, is the plasmon at 12.26 eV.", "Up to 8 eV, the mean ε₂ of the transitions between bands has a local peak of 9.5 at 1.8 eV. For light polarised across c, the ε₂ of the transitions between bands is already over 1 at 0.3 eV, the lowest energy that is looked at, so no onset is given. A clear window, in which it stays under 1 just above the plasmon, is looked for only where the plasmon lies under 5 eV.", "The absorption of a small sphere of it in water has no strong, clear peak between 0.5 and 5 eV, but rises to 68 μm² per μm³ by 5 eV. The sphere's plasmon needs ε₁ near −3.5 and a small ε₂.", "From 4.09 eV to 6.06 eV, ε₁ is negative for one polarisation and positive for another, and that is the widest of several such stretches. But to count as hyperbolic it has to be larger in size than ε₂ in both, and no such range is 0.05 eV wide. Within that stretch it comes nearest at 4.66 eV, where ε is −1.0 + 6.1i across c and 0.84 + 5.0i along c."]}, "run_times": {"this_property": ["r²SCAN single point with independent-particle optics (8 atoms, 500 k-points, 131 bands, k·p interpolation between the k-points): 1.9 min on 4 vCPUs (AMD EPYC)."]}}